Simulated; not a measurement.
{"formula": "LaAg3Ga3", "space_group": "P2_1/m", "property": "optical response and colour of a metal", "method": {"name": "r²SCAN", "program": "dft", "known_error": "In our tests on 21 metals, its reflectance near 633 nm missed the measured one by 4 percentage points in the median, but by 19 to 28 in copper, TiN and AuAl₂, and in an earlier test by 38 in VN."}, "notes": ["The spectrum is that of independent particles, without local fields or spin–orbit coupling. The free electrons' damping isn't calculated, but taken as 0.1 eV. The transitions between bands are smeared by 0.1 eV, and their lifetimes, which would smooth peaks and dips, are left out.", "A reflectance is a flat surface's at normal incidence, and the colour is that of its mirror reflection in daylight. They and ε are means over polarisations. The film is free-standing and has that mean ε, and the sunlight is AM1.5G. The sphere is far smaller than the wavelength, and a value for a range is a mean over photon energy.", "r²SCAN puts the filled d bands of Ag too high, so any transitions from them begin too low, in a true metal by some tenths of an eV. r²SCAN misplaces the f levels of La, so the transitions from or to them are unreliable.", "The lowest plasmon is taken as the first energy at which ε₁ rises through zero with an ε₂ under 2, or under 5 if that zero is sharp. The strongest peak of energy loss can lie far higher. Over 8 eV ε₁ often grazes zero, so the plasmon can be many eV wide, and another zero could have counted. Its energy hasn't been tested against measurement."], "values": {"unscreened_plasma_energy_of_free_electrons_eV": 4.04, "least_unscreened_plasma_energy_over_polarisations_eV": 2.96, "polarisation_of_plasmon_and_onset": "in the direction in which the crystal conducts best", "lowest_plasmon_eV": 11.95, "interband_onset_eV": null, "reflectance_percent": {"450 nm": 56, "550 nm": 59, "633 nm": 59, "650 nm": 59}, "permittivity_at_633_nm": {"ε1": -4.5, "ε2": 21}, "interband_ε2": {"0.5 eV": 73, "0.75 eV": 55, "1 eV": 40, "1.25 eV": 34, "1.5 eV": 25, "2 eV": 21, "3 eV": 13, "5 eV": 6.3}, "plasmonic_quality_−ε1/ε2_at_633_nm": 0.21, "colour_CIELAB": {"L*": 81, "a*": 0, "b*": 2, "C*": 2}, "sunlight_absorbed_by_an_opaque_piece_percent": 37, "daylight_through_a_10_nm_film_percent": 23, "width_of_hyperbolic_range_eV": 0.0, "absorption_of_a_small_sphere_in_water_um2_per_um3": {"400 to 700 nm": 16, "700 to 1350 nm": 4.9}, "mean_interband_ε2_from_800_to_2500_nm": 43}, "structure": {"cell": {"a": 7.095, "b": 4.421, "c": 9.488, "beta": 110.48}, "sites": [["La", "2e", 0.1144, 0.25, 0.2482], ["Ag", "2e", 0.2423, 0.25, 0.9283], ["Ag", "2e", 0.4985, 0.25, 0.6179], ["Ag", "2e", 0.5896, 0.25, 0.184], ["Ga", "2e", 0.1356, 0.25, 0.6353], ["Ga", "2e", 0.6979, 0.25, 0.9183], ["Ga", "2e", 0.7574, 0.25, 0.4801]], "relaxed_in": "r²SCAN", "starting_structure": "a calculated one from the Alexandria database"}, "ground_state": {"method": "r²SCAN", "program": "dft", "energy_above_hull_meV_per_atom": 83, "magnetic_order": "none"}, "notes_on_the_results": {"notes": ["The free electrons' plasma energy is 4.04 eV (4.9 along b, 4.1 nearly perpendicular to the bc plane and 3.0 at 5° from c). The plasmon is given for light polarised in the direction in which the crystal conducts best. With the transitions between bands, the lowest plasmon lies at 11.95 eV, where that polarisation's ε₁ rises through zero and ε₂, with the free electrons' part, is 0.87.", "For light polarised in the direction in which the crystal conducts best, the ε₂ of the transitions between bands is already over 1 at 0.3 eV, the lowest energy that is looked at, so no onset is given. A clear window, in which it stays under 1 just above the plasmon, is looked for only where the plasmon lies under 5 eV.", "At 633 nm, depending on the polarisation, the reflectance runs from 57 to 62%, a contrast of 5 points.", "The absorption of a small sphere of it in water has no strong, clear peak between 0.5 and 5 eV, but rises to 84 μm² per μm³ by 5 eV. The sphere's plasmon needs ε₁ near −3.5 and a small ε₂.", "From 0.88 eV to 1.11 eV, ε₁ is negative for one polarisation and positive for another. But to count as hyperbolic it has to be larger in size than ε₂ in both, and no such range is 0.05 eV wide. Within that stretch it comes nearest at 1.04 eV, where ε is −20 + 32i along b and 1.7 + 44i along c."]}, "run_times": {"this_property": ["r²SCAN single point with independent-particle optics (14 atoms, 240 k-points, 120-point k-mesh for the optics, 215 bands, k·p interpolation between the k-points): 1.7 min on 16 vCPUs (Intel Xeon)."]}}